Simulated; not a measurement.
{"material": "amorphous Sn₉Te₇₄S₁₇", "nominal_atomic_percent": {"S": 17.0, "Sn": 9.0, "Te": 74.0}, "how_its_cells_were_made": "A learned potential (a NEP) cooled 6 melts of about 100 atoms (starting temperature 1200 K) at 0.7 K/ps, under 0.3 GPa, and another, PET-MAD, annealed them. VASP, in r²SCAN+rVV10 without spin, then relaxed each glass's atoms and volume at 0 K. The melts were cooled under a load, which was chosen to bring six trial glasses near their measured densities. So fast a quench leaves more disorder than a real glass has, and the composition may really crystallise or unmix.", "cell": "Number 5 of 6. One cell's values scatter about the glass's.", "atoms_in_the_cell": {"S": 17, "Sn": 9, "Te": 74}, "structure": {"method": "A learned potential's quench, last relaxed in r²SCAN+rVV10 by our DFT code.", "cubic_cell_side_angstrom": 15.16, "positions_angstrom": {"S": [[4.24, 11.72, 1.06], [7.33, 6.76, 10.52], [14.37, 5.32, 10.95], [7.69, 5.48, 14.25], [6.05, 8.66, 0.03], [8.6, 11.57, 0.66], [10.15, 9.49, 8.72], [6.97, 8.48, 7.32], [4.4, 15.03, 13.98], [10.74, 6.14, 10.21], [9.27, 8.85, 12.96], [12.02, 11.58, 13.97], [8.41, 15.03, 14.09], [13.74, 8.08, 8.06], [12.94, 4.52, 7.28], [9.47, 12.56, 11.7], [6.33, 11.76, 12.83]], "Sn": [[8.41, 10.45, 7.31], [8.97, 7.36, 8.76], [8.31, 7.75, 14.96], [12.93, 6.07, 9.2], [6.29, 11.08, 0.04], [0.59, 3.38, 10.13], [9.69, 11.14, 13.68], [3.99, 14.29, 1.19], [6.4, 14.22, 12.96]], "Te": [[10.06, 2.03, 2.53], [13.48, 8.71, 14.08], [11.88, 14.35, 9.1], [2.38, 2.15, 2.33], [2.11, 7.4, 12.29], [10.77, 6.12, 3.21], [5.54, 3.23, 3.43], [2.17, 6.43, 1.24], [0.47, 12.22, 0.71], [7.51, 6.84, 5.09], [1.85, 4.83, 7.86], [1.38, 11.82, 6.42], [11.38, 5.53, 14.15], [4.35, 5.84, 4.97], [6.22, 0.14, 10.39], [12.72, 5.34, 1.36], [12.26, 9.23, 4.82], [1.03, 2.66, 6.08], [9.19, 14.88, 5.8], [6.59, 14.6, 2.44], [13.92, 11.08, 10.37], [13.91, 11.34, 4.16], [13.0, 11.56, 1.52], [0.11, 13.9, 7.8], [5.81, 1.56, 5.63], [4.07, 8.45, 10.08], [5.97, 2.64, 11.74], [6.53, 10.2, 3.86], [14.88, 0.13, 4.68], [0.0, 6.44, 14.16], [5.05, 12.4, 4.69], [2.64, 14.44, 10.91], [11.88, 13.1, 11.67], [2.94, 9.34, 14.03], [9.52, 1.38, 10.06], [3.12, 11.13, 10.33], [3.97, 4.06, 15.08], [2.17, 0.5, 8.42], [1.3, 11.46, 13.35], [7.09, 12.58, 8.48], [11.83, 2.95, 4.47], [2.54, 9.65, 3.97], [14.32, 7.59, 5.7], [12.71, 8.86, 11.44], [12.25, 1.29, 14.15], [8.99, 11.28, 4.67], [0.49, 8.33, 2.66], [0.23, 0.04, 14.4], [7.41, 1.31, 0.6], [0.99, 9.84, 8.97], [12.16, 12.06, 7.54], [1.95, 13.62, 4.21], [6.22, 3.46, 7.59], [8.28, 3.83, 10.73], [4.09, 3.68, 9.37], [1.53, 4.45, 3.68], [10.15, 3.04, 13.86], [2.42, 3.3, 12.77], [9.89, 8.48, 1.99], [6.56, 8.91, 11.27], [8.02, 4.62, 3.17], [2.94, 8.1, 6.17], [14.81, 1.36, 2.14], [15.14, 14.58, 11.69], [11.5, 13.48, 5.18], [13.53, 2.42, 8.31], [11.73, 0.07, 1.52], [5.47, 5.69, 13.32], [4.8, 7.0, 2.55], [10.28, 2.05, 6.67], [15.04, 2.83, 13.94], [4.55, 12.0, 7.44], [9.29, 5.5, 6.7], [11.99, 2.43, 10.73]]}}, "density": {"method": "The volume that VASP's r²SCAN+rVV10 gave after the learned potential's quench.", "known_error": "It was about 4% under the measured density in 32 chalcogenide glasses and films.", "g_per_cm3": 5.27}, "thermal_conductivity": {"method": "Calculated by the harmonic theory of Allen and Feldman, in r²SCAN+rVV10 without spin, by our plane-wave PAW DFT code. That relaxed the cell's atoms again at its volume, to 0.003 eV/Å, and found its force constants by perturbation theory, at 300 eV and Γ. They were interpolated to 4×4×4 wavevectors. The long-ranged forces of the Born charges are left out in this cell, where the filled and empty levels at that k-point, which may be a defect's, lie within 0.5 eV, and the levels there are smeared by 0.05 eV. A mode's diffusivity sums its couplings to the others by the heat flux, and we gave that sum's delta function a Gaussian's standard deviation of 0.28 meV, which is four spacings of the lower half of the modes. The modes have Bose–Einstein statistics, and the structure is frozen at every temperature. Anharmonicity, the long free paths of sound waves, any electrons' heat and a film's interfaces are left out.", "known_error": "It usually reads low, and it failed its check on changes. For about 35 chalcogenide glasses and films at room temperature, it gave a median of about 0.75 of the measured value, and 0.6 to 1.15 for eight in ten. Most bulk selenides read about 0.7, as did Ge₂Sb₂Te₅, the best-measured film, while one laboratory's films and two Te-rich glasses mostly read high. It followed the changes among bulk Ge–Ga–Se glasses, but among like tellurides it did worse than assuming none. Other temperatures are unchecked, and many such glasses soften or crystallise below 600 K.", "at_300_k_w_per_m_k": 0.125, "along_x_y_and_z_at_300_k_w_per_m_k": [0.123, 0.124, 0.129], "by_temperature_w_per_m_k": {"100 K": 0.118, "150 K": 0.122, "200 K": 0.124, "250 K": 0.125, "300 K": 0.125, "400 K": 0.126, "500 K": 0.126, "600 K": 0.126}}, "run_times": ["r²SCAN+rVV10 relaxation, perturbation theory and Allen–Feldman sums in our DFT code (100 atoms): 2,653 s on 16 vCPUs (AMD EPYC)."]}